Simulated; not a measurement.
{"formula": "LiPdF3", "space_group": "Immm", "property": "magnetic ground state among collinear orders", "method": {"name": "r²SCAN", "program": "dft", "known_error": "On insulators without a U in our tests, it told rightly whether a magnet has a net moment or is an antiferromagnet in 124 of 135, missed measured ordered moments by 0.4 μB on average, and gave an order to 9 of 22 that really have none. Its competing phases and elements may have used any of our builds. Put on one zero, their energies agreed within 0.13 meV per atom in nine of ten, but about one magnetic run in fifty ended in another state."}, "caution": "Some of these results are doubtful; see the notes after them.", "values": {"magnetic_order": "none", "kind_of_order_is_decided_in_this_method": true, "net_moment_μB_per_formula_unit": 0.0}, "structure": {"cell": {"a": 2.957, "b": 8.364, "c": 9.967}, "sites": [["Li", "4i", 0, 0, 0.328], ["Pd", "4g", 0, 0.1826, 0], ["F", "4i", 0, 0, 0.1347], ["F", "8l", 0, 0.3488, 0.1364]], "relaxed_in": "r²SCAN", "starting_structure": "a calculated one from the Alexandria database"}, "ground_state": {"method": "r²SCAN", "program": "dft", "energy_above_hull_meV_per_atom": 66}, "notes_on_the_results": {"notes": ["The crystal's relaxation began in space group C2/m with 10 atoms in the primitive cell, and ended within 0.03 Å of the higher symmetry of space group Immm.", "Another structure of this formula, one built by analogy in space group R-3, lies 35 meV per atom below the crystal.", "No moments survive from a start with parallel spins.", "In r²SCAN, a gap as narrow as this crystal's is often half the real one, or less."]}}